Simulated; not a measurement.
{"formula": "BaAu2Ga5", "space_group": "Immm", "property": "electric field gradients and quadrupole couplings", "method": {"name": "r²SCAN", "program": "dft", "known_error": "These runs use's own PAW data, which differ from the ground state's."}, "notes": ["The gradients are for atoms at rest. Vzz is the tensor's principal value of largest size. A coupling is the size of eQVzz/h, for the isotope's tabulated quadrupole moment Q (Stone, IAEA, INDC(NDS)-0833, 2021). A site's number counts its element's sites in the structure's order.", "Spin–orbit coupling is left out, which can move the gradients at and beside Au. In our tests it moved some heavy elements' by next to nothing, and Bi's in Bi₂Se₃ by over half."], "caution": "Some of these results are doubtful; see the notes after them.", "structure": {"cell": {"a": 4.443, "b": 7.266, "c": 10.323}, "sites": [["Ba", "2a", 0, 0, 0], ["Au", "4j", 0.5, 0, 0.2579], ["Ga", "2d", 0.5, 0, 0.5], ["Ga", "8l", 0, 0.1861, 0.361]], "relaxed_in": "r²SCAN", "starting_structure": "a guess, made by putting other elements into a known structure and scaling its cell"}, "values": {"sites": {"Ba": {"Vzz_1e21_V_per_m2": 6.81, "asymmetry": 0.29, "isotope": "137Ba", "quadrupole_coupling_size_MHz": 38.9, "highest_NQR_line_MHz": 19.7}, "Au": {"Vzz_1e21_V_per_m2": 7.86, "asymmetry": 0.19, "Vzz_axis": "along a", "isotope": "197Au", "quadrupole_coupling_size_MHz": 104, "highest_NQR_line_MHz": 52.3}, "Ga1": {"Vzz_1e21_V_per_m2": -8.96, "asymmetry": 0.45, "isotope": "69Ga", "quadrupole_coupling_size_MHz": 37.1, "highest_NQR_line_MHz": 19.1}, "Ga2": {"Vzz_1e21_V_per_m2": -5.62, "asymmetry": 0.44, "isotope": "69Ga", "quadrupole_coupling_size_MHz": 23.2, "highest_NQR_line_MHz": 12.0}}}, "ground_state": {"method": "r²SCAN", "program": "dft", "energy_above_hull_meV_per_atom": 52, "magnetic_order": "none"}, "notes_on_the_results": {"notes": ["By Löwdin's projections in the DFT code, Au's d orbitals hold 9.54 electrons, and dxy + dx²−y² − (dxz + dyz)/2 − dz² is −0.02, with z along the axis of Vzz. These counts move charge from anions to cations, so they compare only between sites with like neighbours, and to about 0.03 electron. A positive imbalance makes Vzz more positive, but uneven p orbitals, which aren't counted, often outweigh it.", "The gradient at Au is less sure than the known error says. Those of linear gold(I) were 11 to 38% too small, and those of square-planar gold(III) up to 1.9 mm/s off, most of all where the measured one is near zero.", "At Ba, Ga1 and Ga2, a coarser mesh of k-points may change the gradient by up to a quarter, or by 0.04 × 10²¹ V/m² where it is small."]}, "run_times": {"this_property": ["r²SCAN single point with electric field gradients (8 atoms, 2,304 k-points): 42 s on 4 vCPUs (Intel Xeon).", "r²SCAN single point with electric field gradients on a coarser k-mesh as a check (8 atoms, 1,215 k-points): 36 s on 4 vCPUs (Intel Xeon).", "r²SCAN single point (8 atoms, 576 k-points): 43 s on 4 vCPUs (Intel Xeon).", "Together these used 8.1 vCPU-minutes."]}}